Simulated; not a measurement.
{"formula": "SiS2", "space_group": "Ibam", "property": "Seebeck coefficient against doping and temperature", "of": {"carriers": "holes"}, "method": {"name": "Boltzmann equation at a constant relaxation time, on HSE06's bands with spin–orbit coupling, as our own script fitted them to its levels and r²SCAN's", "program": "The DFT code and BoltzTraP2 26.3.1", "known_error": "In our only tests with gaps over 1 eV in r²SCAN, on three oxides and TiCoSb, whose gaps reach 2.2 eV, it fell short of all 14 measured coefficients, typically by a third."}, "notes": ["BoltzTraP2 interpolated the bands from 229 k-points that symmetry leaves distinct, and misses further points near the edges by about 1 meV.", "Each mass is that of one parabolic band with as many holes and the same conductivity or Seebeck coefficient.", "The values without an axis are for grains of all orientations side by side.", "While one sign of carrier conducts, the coefficient depends on how the relaxation time changes with energy, and not on its length. The second set of values has scattering in proportion to the density of states, which in doped crystals missed measurements by more, nearly always falling short, and sometimes had the wrong sign.", "The highest power factor is sought among the dopings of 10¹⁷ to 10²¹ per cm³ that give the coefficient the carriers' own sign, and leave the Fermi level within 0.5 eV of the gap.", "Doping only moves the Fermi level in the static crystal's bands, which is crude at 10²¹ per cm³. Phonon drag and polarons are left out, and whether the crystal can be so doped or so heated isn't calculated.", "The remaining notes are on the crystal's structure and ground state.", "The crystal lies 7 meV per atom above another structure of this formula, one from the Materials Project in space group P2_1/c, whose strongest bonds, judged by their lengths, form layers.", "A real form can lie above another if it is made at high pressure or temperature. DFT can also misrank two forms, as r²SCAN puts rutile above anatase, and hcp Co above bcc.", "The gap in r²SCAN+rVV10 is typically 20 to 30% too narrow, by our tests."], "caution": "The crystal's structure or ground state is in some doubt; see the notes after the results.", "values": {"net_doping_per_cm3": [1e+18, 1e+19, 1e+20, 1e+21], "seebeck_coefficient_microvolt_per_K": {"300 K": [636, 438, 245, 76], "600 K": [712, 513, 316, 127], "900 K": [750, 552, 354, 159]}, "seebeck_coefficient_with_scattering_by_density_of_states_microvolt_per_K": {"300 K": [585, 388, 204, 68], "600 K": [684, 486, 291, 113], "900 K": [729, 530, 333, 143]}, "seebeck_coefficient_by_axis_microvolt_per_K": {"a": {"300 K": [635, 438, 244, 74], "600 K": [708, 510, 312, 121], "900 K": [742, 544, 346, 149]}, "b": {"300 K": [583, 385, 190, 47], "600 K": [666, 468, 273, 112], "900 K": [728, 530, 335, 163]}, "c": {"300 K": [644, 446, 252, 79], "600 K": [718, 520, 323, 132], "900 K": [757, 559, 361, 166]}}, "conductivity_over_relaxation_time_1e18_per_ohm_m_s": {"300 K": [0.016, 0.16, 1.6, 15], "600 K": [0.015, 0.15, 1.5, 14], "900 K": [0.014, 0.14, 1.4, 13]}, "conductivity_over_relaxation_time_by_axis_1e18_per_ohm_m_s": {"a": {"300 K": [0.02, 0.2, 2.0, 18], "600 K": [0.019, 0.19, 1.9, 17], "900 K": [0.017, 0.17, 1.7, 16]}, "b": {"300 K": [0.0036, 0.036, 0.32, 1.5], "600 K": [0.0022, 0.022, 0.21, 1.5], "900 K": [0.0018, 0.018, 0.17, 1.5]}, "c": {"300 K": [0.024, 0.24, 2.4, 24], "600 K": [0.024, 0.24, 2.4, 23], "900 K": [0.023, 0.23, 2.3, 23]}}, "fermi_level_below_the_valence_band_top_eV": {"300 K": [-0.13, -0.07, 0.0, 0.11], "600 K": [-0.31, -0.19, -0.06, 0.1], "900 K": [-0.5, -0.33, -0.14, 0.08]}, "conductivity_mass_in_electron_masses": {"300 K": [1.7, 1.8, 1.8, 1.9], "600 K": [1.9, 1.9, 1.9, 2.0], "900 K": [2.0, 2.0, 2.0, 2.1]}, "seebeck_mass_in_electron_masses": {"300 K": [3.0, 3.0, 3.0, 2.6], "600 K": [2.7, 2.7, 2.7, 2.4], "900 K": [2.4, 2.4, 2.4, 2.2]}, "highest_power_factor_over_relaxation_time_1e10_W_per_m_K2_s": {"300 K": 12, "600 K": 24, "900 K": 34}, "doping_at_that_power_factor_per_cm3": {"300 K": 3e+20, "600 K": 6e+20, "900 K": 9e+20}, "seebeck_coefficient_at_that_power_factor_microvolt_per_K": {"300 K": 152, "600 K": 166, "900 K": 172}, "gap_of_these_bands_eV": 3.84}, "structure": {"cell": {"a": 5.535, "b": 9.546, "c": 5.524}, "sites": [["Si", "4a", 0, 0, 0.25], ["S", "8j", 0.211, 0.1184, 0]], "relaxed_in": "r²SCAN+rVV10", "starting_structure": "a calculated one from the Alexandria database"}, "ground_state": {"method": "r²SCAN+rVV10", "program": "dft", "energy_above_hull_meV_per_atom": 7, "magnetic_order": "none"}, "notes_on_the_results": {"notes": ["The bands are r²SCAN's, corrected by a fit to HSE06's own levels at 59 k-points. Near the edges the fit misses a point that is left out of it by about 1 meV, on average.", "The bands have a gap of 3.84 eV, against a gap of 3.13 eV in r²SCAN with spin–orbit coupling.", "Within 0.3 eV of their top, the valence bands have maxima at a point near k = (0.55, 0, 0) (2 valleys). Here k is in the reciprocal axes of the conventional cell. Valleys with a barrier of under 15 meV between them count as one.", "The remaining notes are on the crystal's structure and ground state.", "The crystal's relaxation moved far from the starting structure."]}, "run_times": {"this_property": ["r²SCAN single point, 2 runs (6 atoms): 4 s (72 k-points) and 5 s (245 k-points) on 4 vCPUs (Intel Xeon).", "r²SCAN single point with band energies, 2 runs (6 atoms, 72 k-points): 5 s (bands at 18 k-points) and 7 s (bands at 97 k-points) on 4 vCPUs (Intel Xeon).", "r²SCAN+SOC single point with band energies, 3 runs (6 atoms, 72 k-points): from 7 s (bands at 48 k-points) to 17 s (bands at 153 k-points) on 16 vCPUs (Intel Xeon), summing to 36 s.", "r²SCAN+SOC single point with band energies, 2 runs (6 atoms, 72 k-points): 15 s (bands at 11 k-points) and 16 s (bands at 19 k-points) on 4 vCPUs (Intel Xeon).", "Gaussian-process model of a hybrid's correction to the bands, 3 runs: 1 s each on 4 vCPUs (Intel Xeon), summing to 3 s.", "HSE06+SOC single point with band energies, 2 runs (6 atoms, 32 k-points, light settings): 23 s (bands at 20 k-points) and 57 s (bands at 28 k-points) on 16 vCPUs (Intel Xeon).", "BoltzTraP2, band interpolation and Boltzmann transport (6 atoms, 6 bands, 229 irreducible k-points): 4 s on 4 vCPUs (Intel Xeon).", "BoltzTraP2, band interpolation and search for valleys (6 atoms, 6 bands, 229 irreducible k-points): 2 s on 4 vCPUs (Intel Xeon).", "Together these used 35 vCPU-minutes."]}}